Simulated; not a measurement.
{"formula": "CoSnTeO6", "space_group": "P-31c", "property": "electric field gradients and quadrupole couplings", "method": {"name": "r²SCAN+U (U = 2.3 eV on Co)", "program": "dft", "known_error": "In our tests on 74 crystals, none a known magnet or with a U, 83 quadrupole couplings lay typically 10% from the measured ones, but small ones can be far off, and in four salts with nearly degenerate d orbitals Fe's Mössbauer splittings were mostly 1.6 to 3 times too large."}, "notes": ["The gradients are for atoms at rest. Vzz is the tensor's principal value of largest size. A coupling is the size of eQVzz/h, for the isotope's tabulated quadrupole moment Q (Stone, IAEA, INDC(NDS)-0833, 2021).", "Spin–orbit coupling is left out, which can move the gradients at and beside Sn and Te. In our tests it moved some heavy elements' by next to nothing, and Bi's in Bi₂Se₃ by over half.", "The gradients are those of the magnetic state, whose order, uneven filling of the orbitals or slight distortion can give a site a gradient or an asymmetry that the structure's symmetry forbids. Where it makes a site's atoms differ, the largest is given. An NQR line leaves out the hyperfine field of that order, which would split it.", "The remaining notes are on the crystal's structure and ground state.", "In our tests on oxides, the gap in r²SCAN with a U missed measured ones by 0.5 eV on average, and was about as often too wide as too narrow.", "r²SCAN+U can choose the wrong magnetic order, or give one to a crystal that really has none."], "caution": "The crystal's structure or ground state is in some doubt; see the notes after the results.", "values": {"sites": {"Co": {"Vzz_1e21_V_per_m2": 8.43, "asymmetry": 0.0, "Vzz_axis": "along c", "isotope": "59Co", "quadrupole_coupling_size_MHz": 85.6, "highest_NQR_line_MHz": 18.3}, "Sn": {"Vzz_1e21_V_per_m2": 7.91, "asymmetry": 0.0}, "Te": {"Vzz_1e21_V_per_m2": 4.1, "asymmetry": 0.0}, "O": {"Vzz_1e21_V_per_m2": -11.6, "asymmetry": 0.75, "isotope": "17O", "quadrupole_coupling_size_MHz": 7.17, "highest_NQR_line_MHz": 1.98}}}, "structure": {"cell": {"a": 5.216, "c": 8.913}, "sites": [["Co", "2b", 0, 0, 0], ["Sn", "2c", "1/3", "2/3", 0.25], ["Te", "2d", "2/3", "1/3", 0.25], ["O", "12i", 0.0189, 0.3603, 0.631]], "relaxed_in": "r²SCAN+U (U = 2.3 eV on Co)", "starting_structure": "a calculated one from the Alexandria database"}, "ground_state": {"method": "r²SCAN+U", "program": "dft", "energy_above_hull_meV_per_atom": 63, "magnetic_order": "antiferromagnetic"}, "notes_on_the_results": {"notes": ["By Löwdin's projections, Co's d orbitals hold 7.18 electrons, and dxy + dx²−y² − (dxz + dyz)/2 − dz² is +0.30, with z along the axis of Vzz. These counts move charge from anions to cations, so they compare only between sites with like neighbours, and to about 0.03 electron. A positive imbalance makes Vzz more positive, but uneven p orbitals, which aren't counted, often outweigh it.", "The remaining notes are on the crystal's structure and ground state.", "The electrons with a U may settle in several states, and this is the lowest that a search found in this cell."]}, "run_times": {"this_property": ["r²SCAN+U single point with electric field gradients (18 atoms, 245 k-points, spin-polarised): 19 s on 16 vCPUs (AMD EPYC).", "r²SCAN+U single point (18 atoms, 245 k-points, spin-polarised): 24 s on 16 vCPUs (AMD EPYC).", "Together these used 11 vCPU-minutes."]}}